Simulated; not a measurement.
{"material": "amorphous Ge₂₁In₅Se₇₄", "family": "selector and phase-change alloys", "design": {"base": "Se", "second": "Ge", "second_percent": 21, "third": "In", "third_percent": 5, "fourth": null, "fourth_percent": 0}, "nominal_atomic_percent": {"Ge": 21.0, "In": 5.0, "Se": 74.0}, "method": "One cell of this glass, which learned potentials quenched from the melt and DFT then relaxed. One cell's values scatter about the glass's. The melts were cooled under a load, which was chosen to bring six trial glasses near their measured densities. So fast a quench leaves more disorder than a real glass has, and the composition may really crystallise or unmix. VASP then calculated the cells in r²SCAN+rVV10 at one k-point, without spin. A cell counts as relaxed if no force is over 0.15 eV/Å. A learned potential proposes how the ions follow a strain or a field, and directions in which it slides are pinned. That can leave one cell's modulus a fifth too high. The moduli are Voigt's averages, an upper bound. Neighbours are counted within 0.4 Å of the sum of their covalent radii but not across four-membered rings, and their means are over the atoms. The mean bond length averages each kind of bond's median. The formation energy is from the elements' crystals and molecules, whose runs had their own cutoff and k-meshes, with no correction. The electrons' responses are plain r²SCAN's. The spectrum is of independent electrons on a finer mesh, with the empty bands raised by HSE06's shift. Tauc's line is fitted where α is 100,000 to 400,000 per cm. The index is at 1550 nm, from that spectrum alone. The index leaves out the defects' absorption, below the Tauc gap or under 0.25 eV in r²SCAN. A nearly gapless cell's index can be a fifth from the others'.", "check_against_measurements": {"summary": "Against measurements on chalcogenide films and glasses, this method's mean error, and its root-mean-square error in a change, were: density 3% low and 4% (32 cases, and 1 with no value); Young's modulus 14% low and 20% (32 cases); index 7% high and 11% (18 cases); dielectric constant κ 4% high and 24% (8 cases, and 2 with no value); Tauc gap 22% low and 29% (27 cases). Over amorphous materials of all sorts, they were 1% high and 2% for 50 bond lengths, and 1% high and 13% for 53 coordination numbers. Between like materials the Tauc gap did no better than predicting no change. There were too few cases to judge dielectric constant κ. No formation energy or thermal conductivity was compared.", "properties": {"density": {"bar": "met", "least_change_taken_as_resolved": "10%"}, "Young's modulus": {"bar": "missed, with an error in a change of 20%, against a bar of 13% and 44% for predicting no change", "least_change_taken_as_resolved": "22%"}, "refractive index": {"bar": "missed, with an error in a change of 11%, against a bar of 3.5% and 22% for predicting no change", "least_change_taken_as_resolved": "13%"}, "mean bond length": {"bar": "missed, with an error in a change of 2.7% among films, against a bar of 2% and 22% for predicting no change", "least_change_taken_as_resolved": "4%"}, "mean coordination number": {"bar": "missed, with an error in a change of 13% (15% among films), against a bar of 10% and 69% for predicting no change", "least_change_taken_as_resolved": "17%"}}, "failed": {"Tauc gap, between like materials": "an error in a change of 29%, against a bar of 9% and 24% for predicting no change"}}, "atoms_in_the_cell": {"Ge": 21, "In": 6, "Se": 75}, "density_g_per_cm3": 4.377, "youngs_modulus_gpa": 17.018, "mean_coordination": 2.549, "mean_bond_length_angstrom": 2.423, "formation_energy_ev_per_atom": -0.189, "refractive_index": 2.519, "tauc_gap_ev": 1.782, "bulk_modulus_gpa": 14.275, "shear_modulus_gpa": 6.539, "hse06_gap_between_levels_at_gamma_ev": 0.35, "failures": ["It gave no response to a field. Its gap in r²SCAN is under 0.25 eV, which is too narrow for a finite field."], "structure_from_the_learned_potential": {"cubic_cell_side_angstrom": 14.534, "positions_angstrom": {"Ge": [[2.113, 6.629, 1.556], [7.768, 7.232, 7.285], [9.611, 3.739, 11.632], [3.165, 0.727, 12.707], [8.882, 5.479, 1.581], [3.917, 14.419, 1.387], [10.969, 7.883, 0.225], [13.566, 1.562, 5.891], [12.544, 10.393, 0.595], [4.545, 8.761, 12.48], [1.514, 11.223, 9.836], [11.704, 11.22, 11.611], [1.343, 3.552, 7.908], [7.414, 8.441, 14.534], [9.718, 6.149, 5.16], [1.205, 11.169, 6.376], [11.021, 13.63, 6.478], [5.24, 4.3, 7.347], [3.753, 14.145, 9.907], [0.992, 9.114, 3.631], [1.872, 2.757, 1.144]], "In": [[9.938, 10.174, 8.486], [12.3, 3.95, 4.173], [7.098, 1.887, 8.478], [7.817, 12.52, 5.467], [9.693, 14.525, 10.055], [4.405, 13.126, 6.224]], "Se": [[14.016, 9.965, 5.211], [3.214, 2.901, 13.696], [13.116, 8.463, 13.852], [10.964, 2.33, 12.994], [2.804, 4.541, 2.412], [9.297, 8.344, 13.102], [9.601, 11.644, 10.664], [5.727, 1.281, 0.541], [2.255, 12.566, 4.885], [0.053, 7.186, 2.62], [11.071, 11.704, 13.853], [10.296, 11.35, 6.162], [5.619, 10.86, 12.691], [13.355, 12.893, 11.113], [12.965, 1.297, 1.507], [4.749, 8.19, 10.178], [7.896, 8.716, 9.086], [2.211, 8.716, 13.109], [1.544, 10.533, 1.746], [4.971, 12.758, 2.683], [8.597, 8.244, 5.284], [3.837, 11.751, 9.817], [4.094, 0.606, 7.838], [11.803, 14.289, 8.579], [9.163, 0.212, 5.538], [5.501, 6.636, 6.864], [7.485, 4.418, 12.551], [5.561, 7.122, 13.835], [11.099, 5.599, 0.743], [14.168, 11.849, 1.524], [7.607, 3.892, 0.288], [2.698, 9.465, 7.243], [14.261, 2.633, 0.091], [3.837, 8.169, 2.187], [7.97, 11.139, 3.199], [1.722, 0.506, 10.832], [12.538, 4.118, 8.647], [5.561, 3.664, 9.588], [1.461, 6.076, 10.385], [0.249, 12.36, 8.194], [3.122, 8.403, 4.444], [5.241, 0.36, 11.605], [0.588, 11.639, 11.998], [1.597, 3.749, 10.322], [11.088, 9.314, 2.132], [3.887, 6.083, 10.445], [11.514, 2.662, 6.338], [6.541, 10.638, 0.337], [12.876, 4.879, 10.948], [12.471, 9.023, 10.946], [2.638, 13.488, 14.166], [11.191, 2.605, 2.246], [2.392, 1.087, 2.743], [7.879, 7.568, 2.128], [10.784, 5.814, 11.354], [8.783, 0.053, 2.158], [0.173, 2.966, 4.376], [6.638, 2.835, 6.111], [9.669, 12.447, 2.295], [13.019, 13.88, 5.151], [11.945, 6.462, 4.585], [5.697, 14.388, 4.234], [7.391, 13.983, 9.086], [0.546, 1.325, 7.707], [1.352, 8.964, 9.101], [6.032, 11.235, 6.762], [7.416, 14.263, 0.231], [8.714, 4.456, 3.72], [9.286, 5.412, 7.368], [12.312, 9.228, 8.602], [3.031, 4.219, 6.382], [14.2, 5.208, 7.464], [1.983, 6.469, 13.705], [9.576, 2.712, 9.514], [10.012, 0.241, 12.643]]}}, "structure_relaxed_by_dft": {"cubic_cell_side_angstrom": 14.56, "positions_angstrom": {"Ge": [[2.099, 6.575, 1.48], [7.727, 7.32, 7.369], [9.913, 3.777, 11.893], [3.097, 0.627, 12.637], [8.939, 5.595, 1.72], [3.905, 14.444, 1.272], [11.035, 8.045, 0.339], [13.496, 1.619, 5.834], [12.584, 10.604, 0.674], [4.622, 8.833, 12.508], [1.394, 11.106, 9.764], [11.668, 11.304, 11.654], [1.398, 3.382, 7.756], [7.503, 8.482, 14.545], [9.767, 6.331, 5.262], [1.172, 11.034, 6.286], [10.993, 13.748, 6.551], [5.264, 4.326, 7.256], [3.64, 14.02, 9.868], [0.942, 9.014, 3.549], [1.798, 2.687, 1.129]], "In": [[9.878, 10.296, 8.622], [12.331, 4.129, 4.243], [6.397, 1.461, 8.186], [7.937, 12.481, 5.588], [9.569, 0.447, 9.98], [4.429, 12.954, 6.07]], "Se": [[13.983, 9.897, 5.118], [3.146, 2.778, 13.68], [13.186, 8.654, 14.015], [10.817, 2.099, 13.352], [2.871, 4.483, 2.266], [9.415, 8.431, 13.16], [9.551, 11.771, 10.757], [5.68, 1.285, 0.336], [2.258, 12.429, 4.771], [0.034, 7.025, 2.587], [11.174, 11.935, 13.899], [10.375, 11.415, 6.264], [5.779, 10.889, 12.635], [13.314, 12.9, 10.954], [12.89, 1.264, 1.638], [4.787, 8.176, 10.187], [7.843, 8.764, 9.218], [2.272, 8.797, 13.051], [1.485, 10.424, 1.656], [5.126, 12.854, 2.578], [8.557, 8.383, 5.39], [3.736, 11.64, 9.75], [3.891, 0.434, 7.718], [11.746, 14.414, 8.667], [9.078, 0.261, 5.641], [5.454, 6.688, 6.935], [7.834, 4.665, 12.733], [5.651, 7.158, 13.812], [11.169, 5.767, 0.939], [14.254, 11.938, 1.686], [7.71, 4.011, 0.404], [2.64, 9.319, 7.17], [14.214, 2.45, 0.105], [3.791, 8.117, 2.155], [7.954, 11.302, 3.186], [1.632, 0.418, 10.76], [12.615, 4.158, 8.759], [5.693, 3.659, 9.474], [2.023, 5.86, 9.768], [0.166, 12.25, 8.075], [3.044, 8.281, 4.426], [5.175, 0.263, 11.506], [0.512, 11.634, 11.906], [1.992, 3.51, 10.101], [11.095, 9.532, 2.209], [4.139, 6.044, 10.806], [11.503, 2.782, 6.38], [6.592, 10.668, 0.291], [13.329, 4.857, 10.988], [12.379, 9.04, 11.094], [2.627, 13.411, 14.131], [11.195, 2.733, 2.326], [2.424, 1.035, 2.714], [7.89, 7.678, 2.161], [11.322, 5.742, 11.788], [8.711, 0.182, 2.25], [0.14, 3.0, 4.341], [6.695, 2.873, 6.032], [9.683, 12.609, 2.376], [12.897, 13.964, 5.108], [12.009, 6.651, 4.748], [5.656, 14.48, 4.191], [7.416, 13.904, 9.12], [0.452, 1.224, 7.612], [1.281, 8.832, 9.045], [6.084, 11.156, 6.761], [7.377, 14.22, 0.372], [8.775, 4.601, 3.868], [9.303, 5.547, 7.45], [12.181, 9.123, 8.758], [3.085, 4.06, 6.228], [14.35, 5.139, 7.534], [2.012, 6.545, 13.632], [9.564, 3.063, 9.712], [9.7, 0.208, 12.643]]}}, "run_times": ["melt and quench on a learned NEP in LAMMPS, and an anneal on PET-MAD-S 1.6, 6 runs (98 to 102 atoms): 966 to 1,150 s each on 4 vCPUs (AMD EPYC).", "r²SCAN+rVV10 relaxation in VASP, 6 runs (98 to 102 atoms): 668 to 2,832 s each on 16 vCPUs (AMD EPYC).", "r²SCAN response to a field in VASP, with no result, 3 runs: 81 to 267 s each on 16 vCPUs (AMD EPYC, Intel Xeon).", "r²SCAN+rVV10 elastic constants in VASP, 6 runs (98 to 102 atoms): 741 to 2,376 s each on 16 vCPUs (AMD EPYC, Intel Xeon).", "HSE06 levels in VASP, 4 runs (98 to 102 atoms): 224 to 280 s each on 16 vCPUs (AMD EPYC).", "r²SCAN optical spectrum in VASP, 4 runs (98 to 102 atoms): 642 to 1,061 s each on 16 vCPUs (AMD EPYC).", "r²SCAN response to a field in VASP (98 atoms): 1,925 s on 16 vCPUs (AMD EPYC).", "r²SCAN+rVV10 force constants in VASP (98 atoms): 491 s on 16 vCPUs (AMD EPYC)."]}